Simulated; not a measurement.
{"film": "amorphous Ga–Zn oxide (Ga:Zn = 1:2)", "defect": "one F in place of an O", "series": "F atoms in place of O in amorphous Ga–Zn oxide (Ga:Zn = 1:2), from site to site", "method": "Plane-wave PAW DFT in our DFT code, at the one k-point (¼, ¼, ¼) and at the film's own fixed lattice. r²SCAN found the structures, with the middle of a smooth cutoff at 330 eV in the searches and then at 540 eV. HSE06, DD-PBE0 and HISS are single points at those structures, at 510 eV. DD-PBE0 has 1/ε∞ = 0.302 of exact exchange, by the film's calculated ε∞, and HISS is a double range-separated hybrid. An even number of electrons was relaxed without spin, and then tested for a lower magnetic state in r²SCAN, but not in the hybrids. \"HSE06, relaxed\" is no single point, but has each structure converged again in HSE06. At each charge DFT relaxed starting structures about the site. Where a first round of those gave a form of the wanted sort, with an even number of electrons, a learned potential proposed more. The lowest form of that sort was taken, which needn't be the lowest in the cell. Where hops were searched, it then settled, step by step, into any lower minimum that it reaches with its charge kept, either over less than 0.2 eV or, if that minimum is no hop away, by a way no higher than its lowest hop. The film wasn't annealed about it. At +1 it's the ion F⁻ at the chosen O's site, or within 2.5 Å of it. At −1, r²SCAN searched for a form that traps two further electrons on metals, of which one lies within 4.2 Å of that site or of the ion. Where there is none, or the level (+1/−1) lies over the conduction edge, it's a shallow donor as far as this search shows, and any such trap is at most metastable. Its starts had the ion at or beside its site, so that form and level are for an ion that has had no time to diffuse away. Parting into a neutral vacancy and a distant ion is often lower, and is estimated apart, where both were calculated. That adds the vacancy's formation energy to that of the added ion that is its cell's lowest in r²SCAN, with no interaction or barrier. Charge 0 wasn't searched, since all three traps of one electron that we tested gave it to the band in a larger cell. A formation energy has the Fermi level at the same method's conduction edge, counts F from ½F₂ and O from ½O₂ at rest, and has Kumagai and Oba's correction for a charge's images. A level (q/q′) is the Fermi level at which those charges' lowest forms tie. Unless they say otherwise, levels are counted from the same method's conduction edge in the perfect cell, with its atoms at rest, so a positive one is in the band. The valence edge is that cell's highest filled level, and a level under it means that the holes would rather be in the band. Two charges' forms may lie at different places, and what is calculated from both then includes the energy of that move. The edges are from a 2×2×2 mesh through Γ. Electrons that spread over more than a quarter of the atoms are the band's, and give no value. Atoms' charges and spins, lengths and harmonic wavenumbers are r²SCAN's, the last with all but the defect's own atoms held. A free energy adds the ideal gases, those atoms' modes and an O₂'s spin states, less the chosen O's three modes for each O of the film that those atoms include or replace, and no other change in the film's vibrations or edges. To see whether the glass itself had relaxed, each of r²SCAN's forms was undone and relaxed, which can miss a gain. A form one hop away wasn't, and may include one. It's the end of a hop that was recorded, and others may end lower. In, Ga and Zn count as bonded to O, F or N within 2.65, 2.35 and 2.5 Å, and to Cl within 0.35 more. Two anions are bonded within 2.1 Å, or 2.3 with Cl. A metal's count of O leaves out an added O₂. Its bond to O is broken or made if it passes that length by 0.15 Å on both sides. Coordinates are in Å from the middle of the defect's anions, or from the O that has most of a lone hole, as are a form's distances to the chosen site and to other forms. The film's change leaves out any atom that is added or taken out, with its bonds.", "film's_making": "The film is modelled by 7 cubic, periodic and stoichiometric cells of 156 atoms, with no surface and no hydrogen of their own. A learned potential cooled each from a melt, at 30 K/ps from 1,900 to 700 K, at no pressure. Most compositions were cooled more slowly, but those like this one then tend to crystallise. 1 more of this film's cells was dropped for beginning to crystallise. r²SCAN relaxed the cells to zero pressure, though a cube keeps a shear stress of about 1 GPa, and aged them: it put a vacancy (neutral, and +2) or a proton at each O, or a hydride beside each metal atom, relaxed, undid that and relaxed again, and kept any form that was over 0.04 eV lower with no O–O or metal–metal bond. A wider search can still find lower ones. A sputtered or ALD film isn't made so, and its structure may differ.", "known_errors": "At 30 sites of ten such defects in three compositions, r²SCAN's search was repeated with up to twice the starts and other random shakes. Of their 55 forms, 51 kept their energy within 0.05 eV. The other four differed by 0.3 to 0.5 eV (20 to 35% of r²SCAN's mean gap), two each way, so a search can miss a lower form. The two that fell were among the five traps beside F or Cl, so the level (+1/−1) may well be too high, there by 0.15 eV. In cells four times as large, relaxed again in r²SCAN at the lower cutoff and with no new search, 55 formation energies moved by 0.13 eV, and 39 levels by 0.12 (root mean squares; both about 9% of that gap). Those of charged added O, of two holes and of two trapped electrons moved by up to 0.5. At the same structures, 16 r²SCAN levels differed in VASP by 0.04 eV, and 47 formation energies by 0.08 (root mean squares; 3 and 6% of that gap). From each method's conduction edge, 27 two-electron levels of added O, and of N, F or Cl in an O's place, lay on average 0.60 eV higher in r²SCAN than in the RPA with G₀W₀'s edge, and 0.42 higher in HSE06 (20 and 14% of G₀W₀'s gap). DD-PBE0's and HISS's differed from the RPA's by 2 and 4% of it (root mean squares).", "lab_check": "No energy or level of this defect in an amorphous film was compared with a measurement, so those and their trends with composition are unchecked. In crystals, the enthalpies of making ZnF₂ and GaF₃ from their metals' oxides and F₂, with O₂ given off, were compared with measured ones, at 298 K and with r²SCAN's harmonic modes. HSE06's were 2.5% off (0.05 eV for each F; a root mean square), within our bar of 0.2 eV, r²SCAN's and DD-PBE0's 3%, and HISS's 6%. In crystalline In₂O₃ and ZnO, r²SCAN's search found no form that traps further electrons. That agrees with measured films of In₂O₃ and (Mg,Zn)O, in which F is a shallow donor, though most of their F gives no carrier. HSE06's gap of amorphous InGaZnO₄ is 21% under measured ones, and DD-PBE0's and HISS's are 8 to 9% over.", "cell": {"atoms": "Ga24 Zn48 O84", "side_Å": 12.62, "film's_density_g/cm³": 5.14}, "site": "cell 7, site 122 (Ga2Zn2), an O that was chosen at random, apart from its cell's others, though its defect then led to a lower form of the cell", "that_O_in_the_perfect_film": {"its_metals_(and_how_many_O_each_has)": "Ga at 1.84 Å (4 O), Zn at 2.02 Å (4 O), Ga at 2.16 Å (5 O), Zn at 2.29 Å (5 O)", "Bader_charge_e": -1.29, "electron's_potential_energy_over_the_mean_at_O_eV": 0.27, "atoms_within_3.5_Å_of_it_xyz": "O 0.00 0.00 0.00; Ga -0.95 -0.30 -1.55; Zn 0.91 -1.67 0.67; Ga -1.68 -0.31 1.31; Zn 1.98 0.94 0.66; O -2.53 -0.58 -0.42; O -0.72 -1.81 1.91; O 2.02 -0.71 1.89; O -1.72 1.65 1.59; O 0.05 -1.58 -2.42; O 2.74 0.96 -1.19; O 1.16 2.46 1.58; Ga -0.26 2.20 2.69"}, "cell's_gap_eV": {"r²SCAN": 1.51, "HSE06": 2.71, "DD-PBE0": 3.92, "HISS": 3.61, "HSE06, relaxed": 2.71}, "calculated_static_permittivity_in_the_correction": 10.6, "charges": [{"charge": "+1", "starting_structures": "34", "it_is": "a fluoride ion", "its_anions": [{"atom": "F", "its_metals_(and_how_many_O_each_has)": "Ga at 1.83 Å (3 O), Zn at 2.10 Å (3 O)", "Bader_charge_e": -0.79}], "from_the_chosen_site_Å": 1.43, "film's_change": {"furthest_move": "O by 1.24 Å", "move_over_0.5_Å": "2 O and 4 Zn", "bonds_broken": "5 Zn–O", "bonds_made": "4 Zn–O"}, "atoms_within_3.5_Å_xyz": "F 0.00 0.00 0.00; Ga -0.76 -1.52 -0.68; Zn -1.37 1.47 0.64; O -0.12 2.68 -0.15; O 0.60 -2.62 -0.30; O -2.19 -1.64 0.57; O -1.50 0.50 2.35; O -1.11 -1.39 -2.43; Zn 2.55 0.02 1.61; O 1.37 1.35 2.37; O -2.89 1.06 -0.49; O 3.12 -0.11 -0.26; O 1.53 1.43 -2.44; Ga -1.59 -1.45 2.41; Ga 0.23 2.61 -1.92; Zn 1.34 -2.75 1.52", "its_own_atoms'_wavenumbers_cm⁻¹": [510, 272, 151], "formation_energy_eV": {"r²SCAN": -1.58, "HSE06": -1.43, "DD-PBE0": -1.03, "HISS": -1.39, "HSE06, relaxed": -1.42}, "of_which_the_images'_correction_in_r²SCAN_eV": 0.12, "to_add_for_a_free_energy_eV": {"against": "1 bar of F₂ and 0.2 bar of O₂"}}, {"charge": "−1", "starting_structures": "43, of which 25 shared their charge with a band, or had no bond to hold it", "it_is": "a fluoride ion, with two electrons trapped near it", "its_anions": [{"atom": "F", "its_metals_(and_how_many_O_each_has)": "Ga at 1.81 Å (3 O), Zn at 2.29 Å (4 O)", "Bader_charge_e": -0.79}], "trapped_electrons": {"of_the_highest_filled_level": "Zn with 3 O has 25% (and gains 0.60 e), Zn with 3 O has 21% (and gains 0.47 e)", "closest_of_those_metals": "Zn–Zn at 2.43 Å, against 2.83 in the perfect film"}, "from_the_chosen_site_Å": 1.38, "film's_change": {"furthest_move": "O by 1.46 Å", "move_over_0.5_Å": "1 O and 1 Zn", "bonds_broken": "1 Zn–O", "bonds_made": "1 Ga–O and 1 Zn–O"}, "atoms_within_3.5_Å_xyz": "F 0.00 0.00 0.00; Ga -0.82 -1.35 -0.87; Zn -1.43 1.60 0.79; O -0.09 2.62 -0.19; Zn 2.28 -0.33 1.32; O -2.18 -1.65 0.42; O -1.40 0.42 2.43; O 0.42 -2.53 -1.44; O 1.45 1.24 2.28; O -1.33 -0.89 -2.57; O -2.88 1.06 -0.50; Ga -1.58 -1.50 2.24; O 3.17 -0.06 -0.46; Ga 0.23 2.59 -1.95; O 1.51 1.42 -2.57; Zn 1.60 2.83 1.20", "its_own_atoms'_wavenumbers_cm⁻¹": [523, 207, 165], "trapped_electrons'_Kohn–Sham_level_from_the_conduction_edge_eV": {"r²SCAN": -0.19, "HSE06": -0.74, "DD-PBE0": -1.73, "HISS": -1.13, "HSE06, relaxed": -0.79}, "formation_energy_eV": {"r²SCAN": -0.02, "HSE06": -0.2, "DD-PBE0": -0.65, "HISS": -0.36, "HSE06, relaxed": -0.22}, "of_which_the_images'_correction_in_r²SCAN_eV": 0.07, "to_add_for_a_free_energy_eV": {"against": "1 bar of F₂ and 0.2 bar of O₂", "100 °C": -0.07}}], "between_the_charges'_forms_in_r²SCAN_Å": {"+1 and −1": 0.1}, "levels_from_the_conduction_edge_eV": {"(+1/−1)": {"r²SCAN": 0.78, "HSE06": 0.62, "DD-PBE0": 0.19, "HISS": 0.51, "HSE06, relaxed": 0.6}}, "stablest_of_these_charges_at_the_conduction_edge,_before_any_hop": {"r²SCAN": "+1", "HSE06": "+1", "DD-PBE0": "+1", "HISS": "+1", "HSE06, relaxed": "+1"}, "those_methods_agree_on_it": true, "notes": ["Adding this defect and undoing it lowered the cell by 1.47 eV in r²SCAN, so the search began again from the lower cell, in which the chosen O may have moved, and all values are counted from that.", "At charge +1, this is the form into which it settled while its hops were searched, 0.24 eV under the first search's lowest in r²SCAN. ", "At charge −1, in r²SCAN, the highest filled level lies over the conduction edge or within 0.3 eV of it, so in a larger cell the band may take its electrons.", "In r²SCAN, HSE06, DD-PBE0, HISS and relaxed HSE06 it's a shallow donor here, unless the ion can leave its site behind, and this form at −1 is at most metastable."], "note_on_the_runs": "A run of rough relaxations has up to four, with the time of all and the steps of the longest.", "run_times": ["rough r²SCAN relaxations of a search, in our DFT code, 124 runs (156 atoms): 50 to 2,677 s each on 4 vCPUs (AMD EPYC, Intel Xeon).", "relaxations with a learned potential, and not DFT, 3 runs (156 atoms): 6 to 7 s each on one shared H100.", "r²SCAN relaxation and single point, in our DFT code, 7 runs (156 atoms): 137 to 483 s each on 8 vCPUs (AMD EPYC, Intel Xeon).", "single points in HSE06, DD-PBE0, HISS, with the search for lower states, in our DFT code, 5 runs (156 atoms): 39 to 57 s each on one H100.", "HSE06 relaxation and single point, in our DFT code, 5 runs (156 atoms): 22 to 26 s each on one H100.", "r²SCAN force constants by finite differences, in our DFT code, 6 runs (156 atoms): 161 to 369 s each on 8 vCPUs (AMD EPYC, Intel Xeon).", "the molecule F₂ in each method, with its modes, in our DFT code (2 atoms): 195 s on 8 vCPUs (AMD EPYC).", "the molecule O₂ in each method, in our DFT code (2 atoms): 43 s on one H200.", "rough r²SCAN relaxations of a search, in our DFT code (156 atoms): 7 s on one H200.", "single points in r²SCAN, HSE06, DD-PBE0, HISS, with the search for lower states, in our DFT code (156 atoms): 130 s on one H100.", "single points in HSE06, with the search for lower states, in our DFT code (156 atoms): 47 s on one H100.", "r²SCAN relaxation and single point, in our DFT code (156 atoms): 10 s on one H200."]}